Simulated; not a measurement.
{"step": "cyclo[CH(SiH)CHCHCHCH]* → cyclo[CH(Si)CHCHCHCH]* + H*", "face": "ZrSi₂(021)", "about": "Part of a network of reactions for the thermal atomic layer deposition of ZrSi2 on itself. The slab was cut from the crystal at rev-vdW-DF2's lattice (a = 3.698, b = 14.789, c = 3.674 Å), and is 8.9 Å thick, with its lowest 56% of atoms held and Si outermost. In rev-vdW-DF2 it had the lowest surface energy, by only 2.8%, of 36 endings of 9 low-index faces that aren't polar, each in its smallest cell, at chemical potentials midway between those of the film's equilibria with its two neighbouring solids. In rev-vdW-DF2's tests of this slab with Cl, CO and an adatom, a finer k-mesh than the energies' moved an energy of adsorption by up to 0.02 eV (1.3%), a wider cell (where the site was the same) by 0.03 eV (2.3%), and more held layers by 0.10 eV (7.1%), where the percentages are of those energies' mean size. By rev-vdW-DF2's static energies this ending would take up more Si even at the film's Si-poor limit, so a lone fragment here binds to a face that would probably be partly covered.", "method": "Plane-wave PAW DFT in our DFT code. rev-vdW-DF2 made the structures and vibrations, from starts that learned potentials proposed, and r²SCAN+rVV10, optB88-vdW and RPBE are single points on those structures. optB88-vdW is close kin to rev-vdW-DF2, so their agreement shows little, and RPBE has no dispersion, so it binds large fragments too weakly. A star marks what is adsorbed. Each fragment is alone in its cell on a clean face, where a film that grows is crowded and rough. Energies are electronic, with no zero-point energy unless they say so. The slab is Zr18Si36, with its lowest 30 atoms held, in a cell of 0.92 nm² by 27.5 Å, with a dipole correction. Its k-mesh is 2×2 shifted for structures and 3×3 for energies, which are extrapolated from a Gaussian smearing of 0.2 eV. Each energy had a search for lower electronic states. rev-vdW-DF2's also tested for a magnet, and the other methods have spin only where it found one. Wavenumbers are with the slab held still, so by the reduced mass the stretch of a bond to one of its atoms is too low, by up to about half where that atom is much the lighter. Reactants and products are each at their lowest found, and apart, from runs that aren't among those timed here. Atoms count as bonded within 1.22 times the sum of their covalent radii plus 0.1 Å, and hollows of different stacking aren't told apart.", "search": "The learned potential PET-MAD began 18 scans and 40 guesses with the bonds half made, and refined the lowest, which it also tried at 24 other places. Another learned potential climbed from 32 copies of the lowest tops. DFT tried 4 of the lowest paths, and a lower one may exist. Moves between sites and conformers are taken to be faster than the step. One calculator jumped between all these structures, which is the likely cause of any warning on its trajectory's energy.", "known_errors": ["Against 15 barriers of small molecules on Ru, Rh, Ir and NiAl, derived from measurements (three are those of functionals that match molecular beams, one of them RPBE), the mean absolute error was 0.41 eV (46% of the mean size) in rev-vdW-DF2, 0.50 (55%) in r²SCAN+rVV10, 0.35 (39%) in optB88-vdW and 0.16 (18%) in RPBE. On average rev-vdW-DF2 put the 7 from the gas 0.56 eV (77%) too low, the 5 splittings on the surface 0.29 eV (31%) too low and the 3 recombinations 0.28 eV (22%) too high. In rev-vdW-DF2, 29 differences between them of over 0.2 eV (0.87 on average) were 58% off, and 86% had the right sign. So rev-vdW-DF2 missed our pass mark (0.2 eV and 25%, with differences under 50% off and 85% right in sign). RPBE met it. Trends between faces are barely tested. No measured case had a halogen, a precursor or a large ligand, or was on Mo or a silicide.", "A random 162 steps were searched again on PET-MAD alone, about three times as hard and from another seed. In rev-vdW-DF2 its top was over 0.1 eV lower (about 14% of a typical barrier) in 24, and that much higher in 11. Only 10 of the lower ones were converged saddles that lead to the products, and those were at most 0.5 eV lower.", "As a test of the program alone, VASP made r²SCAN+rVV10 single points on the same structures for 1099 steps of smaller fragments without spin. Its barriers differed from our DFT code's by a mean 0.004 eV (0.6% of their mean size), and by at most 0.03."], "outcome": "The top is a saddle that was converged on DFT's forces, with a negative curvature along its mode. DFT relaxations from its two sides gave the structures before and after it. Those could stop at 0.05 eV/Å, so either may be a shelf and no true minimum.", "top_above_the_reactants_eV": {"rev-vdW-DF2": 0.4, "r²SCAN+rVV10": 0.47, "optB88-vdW": 0.38, "RPBE": 0.07, "range": "0.40 eV, 121% of their mean size (0.09 eV without RPBE)"}, "reaction_energy_eV": {"rev-vdW-DF2": -0.48, "r²SCAN+rVV10": -0.47, "optB88-vdW": -0.47, "RPBE": -0.76, "range": "0.29 eV, 53% of their mean size (0.01 eV without RPBE)", "signs": "agree"}, "rates": {"about": "By transition-state theory, at kT/h over the highest in free energy of the top and the two sides, with no tunnelling, diffusion or count of equivalent paths. Where two fragments meet, a constant is per site, and is to be multiplied by both coverages. The adsorbate's atoms vibrate harmonically on a rigid slab, with imaginary modes and those under 50 cm⁻¹ raised to that, which understates the entropy of what is loosely bound.", "°C": [200, 300, 400], "forward": {"rev-vdW-DF2_zero_point_change_to_the_top_eV": -0.07, "rev-vdW-DF2_prefactor_over_the_top_at_300_°C_per_s": "3.0e+14", "log10_rate_constant_per_s": {"rev-vdW-DF2": [10.8, 11.5, 12.1], "r²SCAN+rVV10": [10.1, 11.0, 11.6], "optB88-vdW": [11.1, 11.8, 12.3], "RPBE": [13.0, 13.1, 13.1], "range": [2.9, 2.1, 1.5], "range_without_RPBE": [1.0, 0.8, 0.7]}}, "backward": {"rev-vdW-DF2_zero_point_change_to_the_top_eV": -0.05, "rev-vdW-DF2_prefactor_over_the_top_at_300_°C_per_s": "7.5e+12", "log10_rate_constant_per_s": {"rev-vdW-DF2": [4.0, 5.6, 6.7], "r²SCAN+rVV10": [3.4, 5.1, 6.3], "optB88-vdW": [4.4, 5.9, 7.0], "RPBE": [3.1, 4.6, 5.6], "range": [1.3, 1.3, 1.4], "range_without_RPBE": [1.0, 0.8, 0.7]}}}, "in_rev-vdW-DF2": {"apart": {"cyclo[CH(SiH)CHCHCHCH]*": "Si to 2 Si and 1 Zr; C to 1 Si (×2)", "H*": "H to 1 Si and 1 Zr", "cyclo[CH(Si)CHCHCHCH]*": "Si to 3 Si and 2 Zr"}, "along_the_path": {"before": {"eV_against_the_top_on_the_structures_mesh": -0.26, "parting_Si1–H2_Å": 1.61, "bonded": "Si to 2 Si and 2 Zr; H to 1 Zr"}, "top": {"eV_against_the_top_on_the_structures_mesh": 0.0, "parting_Si1–H2_Å": 2.06, "bonded": "Si to 2 Si and 2 Zr; H to 1 Zr"}, "after": {"eV_against_the_top_on_the_structures_mesh": -0.08, "parting_Si1–H2_Å": 2.73, "bonded": "Si to 2 Si and 2 Zr; H to 1 Si and 1 Zr"}}, "at_the_top": {"bonds_to_the_slab_Å": {"Si1–Si(s)": [2.29, 2.34], "Si1–Zr(s)": [2.73, 3.13], "H2–Zr(s)": [2.02]}, "own_bonds_Å": {"Si1–C3": 1.94, "C3–C5": 1.49, "C5–C7": 1.36, "C7–C9": 1.45, "C3–C11": 1.49, "C9–C11": 1.36}, "bader_charge_e": -0.44, "bader_charges_e": {"Si1": 0.5, "C3": -0.59, "C5": -0.07, "C7": -0.03, "C9": -0.03, "C11": -0.06}, "work_function_eV": {"clean": 4.95, "with_it": 4.41}, "d_band_centre_of_the_bonded_atoms_when_clean_eV": 1.29, "largest_move_of_a_slab_atom_Å": 0.17, "wavenumbers_cm-1": "660i 37 52 78 95 178 189 208 339 452 557 643 678 699 743 804 808 892 909 914 946 969 1019 1076 1100 1197 1265 1272 1368 1440 1539 2997 3110 3120 3134 3140", "structure_Å": "Si1 0.00 0.00 0.90; H2 -1.58 -1.23 0.43; C3 -0.34 -0.18 2.80; H4 0.29 0.56 3.32; C5 -0.08 -1.62 3.07; H6 0.91 -2.07 3.08; C7 -1.27 -2.25 3.24; H8 -1.41 -3.32 3.40; C9 -2.34 -1.28 3.15; H10 -3.41 -1.51 3.23; C11 -1.81 -0.04 2.93; H12 -2.35 0.89 2.79; Zr(s) -0.57 -1.51 -1.30; Zr(s) 1.54 1.62 -1.28; Si(s) -1.22 1.36 -0.47; Si(s) 1.99 -0.91 0.09"}}, "run_times": ["a search for a fragment's poses with the learned potential PET-MAD (66 atoms): 606 s on 16 vCPUs (Intel Xeon).", "a search for a step's saddles with the learned potential PET-MAD (66 atoms): 589 s on 16 vCPUs (Intel Xeon).", "rev-vdW-DF2 search for a saddle and its ends in our DFT code, with the learned potential PET-MAD choosing the steps, 2 runs (66 atoms): 288 to 406 s each on 16 vCPUs (AMD EPYC).", "rev-vdW-DF2 relaxation of a slab in our DFT code (54 atoms): 18 s on 16 vCPUs (AMD EPYC).", "rev-vdW-DF2 single point on a slab in our DFT code, with a search for lower electronic states, 3 runs (54 to 66 atoms): 10 to 330 s each on 16 vCPUs (AMD EPYC, Intel Xeon).", "r²SCAN+rVV10 single point on a slab in our DFT code, with a search for lower electronic states, 2 runs (54 to 66 atoms): 80 to 227 s each on 16 vCPUs (AMD EPYC, Intel Xeon).", "optB88-vdW single point on a slab in our DFT code, with a search for lower electronic states, 2 runs (54 to 66 atoms): 36 to 75 s each on 16 vCPUs (AMD EPYC, Intel Xeon).", "RPBE single point on a slab in our DFT code, with a search for lower electronic states, 2 runs (54 to 66 atoms): 22 to 42 s each on 16 vCPUs (AMD EPYC, Intel Xeon).", "searches for saddles and their ends with a learned potential, and not DFT (66 atoms): 12 s on one shared H100.", "rev-vdW-DF2 force constants of an adsorbate by finite differences in our DFT code, 2 runs (66 atoms): 340 to 642 s each on 16 vCPUs (AMD EPYC, Intel Xeon)."]}